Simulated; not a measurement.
{"title": "On ScF₃(100) at its fivefold site, one Sc atom takes 1 THF", "sort": "ligand addition", "process": "A model of a step in thermal atomic layer etching. Materials and reagents are varied systematically, so this pair needn't be a known or workable etch.", "surface": "ScF₃(100) at its fivefold site. The reacting atom is one of the top Sc atoms, chosen for its low coordination. It starts with 5 F as neighbours, of which no F is terminal.", "notation": "Each energy is that of its equation's right side less the left, so it's negative where energy is released. What isn't in square brackets is a gas. THF is tetrahydrofuran.", "series": [{"series": "On fluorides and fluorinated surfaces, a metal atom takes 1 THF", "what_changes": "the surface", "here": "ScF₃(100) at its fivefold site"}, {"series": "On ScF₃(100) at its fivefold site, one Sc atom takes 1 of a neutral base", "what_changes": "the ligand", "here": "THF"}, {"series": "On ScF₃(100) at its fivefold site, one Sc atom takes one THF after another", "what_changes": "their number", "here": 1}], "method": {"slab": "The slab was cut from the crystal, at r²SCAN+rVV10's lattice, as a stoichiometric and nonpolar one whose ending the learned potential PET-MAD chose. Both its sides were relaxed in r²SCAN+rVV10 before its lowest atoms were held. For this record DFT relaxed all but the 35 held atoms of the slab's 120 (Sc₃₀F₉₀), in a periodic cell of 12.72 by 12.72 Å at 90° (1.62 nm²) that is 32.5 Å high.", "dft": "Plane-wave PAW DFT in our DFT code, with a cutoff of 570 eV (around which the plane waves fade out), the Γ point alone, Gaussian smearing of 0.02 eV and a dipole correction. Each gas is one molecule in a box, at the same cutoff. Structures were converged on r²SCAN+rVV10's own forces, to 0.03 eV/Å unless a doubt says otherwise, by our optimiser, in which a learned potential only chooses the next point. Each energy is then a single point with a search for lower electronic states, magnetic ones included. The values in HSE06-D3(BJ), rev-vdW-DF2, RPBE and ωB97M-V are such single points on r²SCAN+rVV10's structures, and not those methods' own minima or saddles. RPBE has no dispersion term, so can put a state that dispersion binds, as it does a large adsorbed molecule, far too high.", "search": "Each changed surface was searched with the potential PET-MAD-S 1.6, learned from r²SCAN without spin, with D3(BJ) added, in 144 to 528 relaxations from random starts, short hot dynamics, ligands placed anew and hops of anions. Only forms in which every ligand is whole and bonded to the reacting atom, and no other metal atom has moved by over 1.6 Å, were counted. Those counts include a deeper search, from new starts and with more moves of anions, for the surface without its Sc atom and 3 F. The vacancy was also searched without the limit on moves. More starts were then made from these states' forms and their relatives' (with other ligands, or more or fewer, on this slab or a like one), and most were first relaxed and ranked with a second learned potential. Such a start led DFT to the given form of [the surface without its Sc atom and 3 F] and [the surface without its Sc atom and 3 F, with its other metal atoms free to change sites]. This record's counts and times leave out that ranking, and the starts that weren't kept. Molecules' shapes and spins were searched with the learned potential OrbMol-v2. DFT relaxed the lowest one or few of each, and its own lowest is given. A lower form may exist.", "crystal": "The bulk crystal is ScF₃ in the space group Pm-3m, relaxed in r²SCAN+rVV10, with a 5×5×5 mesh of k-points."}, "known_errors": ["This sort of step hasn't been checked against measurements on surfaces.", "A search with twice the effort and another seed led DFT to a form of one of the changed surfaces over 0.1 eV lower in 11 of 46 repeated cases (by up to 1.33 eV). Those repeats were made without any deeper search. On halides, slabs with 1.5 to 2.1 times the atoms changed 12 cases' energies by 0.076 eV on average (2.1% of their mean size), and by at most 0.22. VASP, on the same structures and where it found the same total moments, changed 26 cases' energies by 0.035 eV on average (1.3% of their mean size), and by at most 0.18. A finer k-mesh changed 24 cases' energies by 0.007 eV on average (0.2% of their mean size), and by at most 0.08.", "With two or more ligands on the atom, one search alone can miss a far lower form. ", "Molecules and crystals passed our check of the changes between like cases, against measured or tabulated enthalpies, which include the vibrations that these energies lack. r²SCAN+rVV10's mean errors, with their shares of the enthalpies' mean size, were 0.17 eV (5%) for 19 sublimations of halides, 0.10 eV (9%) for 13 gaseous dimers and adducts, 0.31 eV (33%) for 9 gas reactions that each exchange two to four F for Cl (half of it from InF₃ alone) and 0.33 eV (35%) for 4 reactions that form gaseous acetylacetonates. In the first two groups its values mostly lie above the enthalpies. On r²SCAN+rVV10's structures the four shares were 4, 8, 50 and 52% in HSE06-D3(BJ); 11, 10, 39 and 46% in rev-vdW-DF2; 43, 42, 41 and 53% in RPBE; 4, 5, 35 and 24% in ωB97M-V.", "Energies are electronic ones, extrapolated to no smearing, with no zero-point, thermal or entropy terms and no spin–orbit coupling. They hold for this slab and coverage, and the slab's size wasn't varied for this case.", "These are differences between minima. No barrier was calculated, nor any decomposition of the ligands, and each gas is the one written molecule, though some would condense or form larger ones."], "doubts": ["Some of these results are doubtful; see the notes after them."], "values": [{"quantity": "energy to take up the last ligand", "definition": "[the starting surface] + THF → [the surface with 1 THF on its Sc atom]", "eV": {"r²SCAN+rVV10": -1.84, "HSE06-D3(BJ)": -1.78, "rev-vdW-DF2": -1.62, "RPBE": -0.82, "ωB97M-V": -1.87}, "agreement": "The 4 methods with dispersion agree on the sign, and span 0.25 eV, or 14% of r²SCAN+rVV10's value. RPBE, without dispersion, has the same sign as r²SCAN+rVV10."}, {"quantity": "energy for the atom to leave with its ligands", "definition": "[the surface with 1 THF on its Sc atom] → [the surface without its Sc atom and 3 F] + ScF₃(THF)", "eV": {"r²SCAN+rVV10": 5.35, "HSE06-D3(BJ)": 5.84, "rev-vdW-DF2": 4.98, "RPBE": 4.29, "ωB97M-V": 5.44}, "agreement": "The 4 methods with dispersion agree on the sign, and span 0.86 eV, or 16% of r²SCAN+rVV10's value. RPBE, without dispersion, has the same sign as r²SCAN+rVV10."}, {"quantity": "energy for the atom to leave as its plain halide", "definition": "[the starting surface] → [the surface without its Sc atom and 3 F] + ScF₃", "eV": {"r²SCAN+rVV10": 5.04, "HSE06-D3(BJ)": 5.53, "rev-vdW-DF2": 4.78, "RPBE": 4.57, "ωB97M-V": 5.09}, "agreement": "The 4 methods with dispersion agree on the sign, and span 0.75 eV, or 15% of r²SCAN+rVV10's value. RPBE, without dispersion, has the same sign as r²SCAN+rVV10."}, {"quantity": "energy of the whole removal from this site", "definition": "[the starting surface] + THF → [the surface without its Sc atom and 3 F] + ScF₃(THF)", "eV": {"r²SCAN+rVV10": 3.51, "HSE06-D3(BJ)": 4.06, "rev-vdW-DF2": 3.36, "RPBE": 3.47, "ωB97M-V": 3.57}, "agreement": "The 4 methods with dispersion agree on the sign, and span 0.70 eV, or 20% of r²SCAN+rVV10's value. RPBE, without dispersion, has the same sign as r²SCAN+rVV10."}, {"quantity": "energy of the vacancy's healing", "definition": "[the surface without its Sc atom and 3 F] → [the surface without its Sc atom and 3 F, with its other metal atoms free to change sites]", "eV": {"r²SCAN+rVV10": -0.47, "HSE06-D3(BJ)": -0.46, "rev-vdW-DF2": -0.44, "ωB97M-V": -0.5}}, {"quantity": "energy of the whole removal from the bulk crystal", "definition": "[one Sc atom's share of the bulk crystal] + THF → ScF₃(THF)", "eV": {"r²SCAN+rVV10": 2.23, "HSE06-D3(BJ)": 2.23, "rev-vdW-DF2": 1.85, "RPBE": 1.38, "ωB97M-V": 2.27}, "agreement": "The 4 methods with dispersion agree on the sign, and span 0.42 eV, or 19% of r²SCAN+rVV10's value. RPBE, without dispersion, has the same sign as r²SCAN+rVV10."}], "notes": ["The energies of leaving and removal are to the vacancy at the atom's own site. Adding the energy of healing gives them once its neighbours have moved. The healed form includes a wider rearrangement of the slab."], "states": {"about": "All of these are r²SCAN+rVV10's, unless a key names another method. An atom's number is its place in the cell, and a bonded neighbour is any atom within about 1.3 times the sum of the covalent radii. A slab's gap and edges are those of the whole thin slab at its k-points, surface states and underside included, so they aren't the material's own. Where a molecule has no bound empty level, its LUMO is a state of its box. The dipole is the whole cell's, and is positive where its positive end is on top. Numbers differ from state to state. Positions are those of the reacting atom, its ligands and their bonded neighbours, or of the atoms around a vacancy, with the vacuum along +z.", "each": [{"state": "the starting surface", "formula": "Sc₃₀F₉₀", "bonded_neighbours_Å": {"Sc23": "F70 1.92, F97 1.98, F98 1.99, F99 1.99, F92 1.99"}, "bonds_that_tie_it_to_the_surface_Å": {"Sc23": [1.92, 1.98, 1.99, 1.99, 1.99]}, "bader_charges_e": {"Sc23": 2.27}, "gap_eV": {"r²SCAN+rVV10": 5.96, "HSE06-D3(BJ)": 7.66}, "band_edges_from_the_vacuum_eV": {"r²SCAN+rVV10": {"highest_filled": -10.08, "lowest_empty": -4.12}, "HSE06-D3(BJ)": {"highest_filled": -11.18, "lowest_empty": -3.52}}, "dipole_e_Å": 0.01, "positions_Å": "Sc23 8.91 1.27 15.91; F70 8.82 1.41 13.99; F92 10.78 0.63 16.08; F97 9.55 3.12 16.28; F98 7.06 1.87 16.30; F99 8.31 -0.61 16.11"}, {"state": "the surface with 1 THF on its Sc atom", "formula": "Sc₃₀C₄H₈OF₉₀", "other_starts_relaxed_by_dft_lie_higher_by_eV": [0.0, 0.03], "bonded_neighbours_Å": {"Sc23": "F70 2.00, F98 2.01, F97 2.02, F99 2.02, F92 2.02, O121 2.12"}, "bonds_that_tie_it_to_the_surface_Å": {"Sc23": [2.0, 2.01, 2.02, 2.02, 2.02]}, "ligands'_bonds_to_metal_atoms_Å": ["THF: O121–Sc23 2.12"], "rise_from_its_starting_place_Å": 0.11, "bader_charges_e": {"Sc23": 2.27, "O121": -1.12, "sum over the ligands": 0.11}, "gap_eV": {"r²SCAN+rVV10": 4.2, "HSE06-D3(BJ)": 5.69}, "band_edges_from_the_vacuum_eV": {"r²SCAN+rVV10": {"highest_filled": -7.45, "lowest_empty": -3.24}, "HSE06-D3(BJ)": {"highest_filled": -8.33, "lowest_empty": -2.64}}, "dipole_e_Å": 0.79, "positions_Å": "Sc23 8.92 1.25 16.02; F70 8.86 1.36 14.02; F92 10.82 0.59 15.96; F97 9.55 3.16 16.16; F98 7.01 1.90 16.10; F99 8.30 -0.67 16.03; O121 8.95 1.18 18.13; C122 9.43 0.05 18.94; C123 9.76 0.68 20.28; C124 8.66 1.72 20.42; C125 8.55 2.29 19.02; H126 8.62 -0.68 19.01; H127 10.29 -0.37 18.43; H128 9.76 -0.06 21.08; H129 10.75 1.14 20.23; H130 8.90 2.50 21.14; H131 7.72 1.25 20.72; H132 9.24 3.11 18.84; H133 7.53 2.58 18.74"}, {"state": "THF", "formula": "C₄H₈O", "bader_charges_e": {"O1": -1.09}}, {"state": "the surface without its Sc atom and 3 F", "formula": "Sc₂₉F₈₇", "other_starts_relaxed_by_dft_lie_higher_by_eV": [0.4, 0.5, 0.62, 0.79], "bonded_neighbours_Å": {"Sc13": "F39 1.91, F69 2.00, F68 2.00, F70 2.00, F61 2.01", "Sc25": "F100 1.99, F109 2.03, F77 2.04, F90 2.04, F99 2.08, F101 2.21", "Sc23": "F97 2.00, F108 2.01, F95 2.02, F71 2.03, F92 2.11, F96 2.16", "Sc24": "F74 1.98, F98 2.00, F94 2.00, F108 2.13, F97 2.13, F99 2.14", "Sc28": "F86 2.00, F105 2.01, F106 2.03, F89 2.04, F109 2.11, F100 2.14", "F95": "Sc23 2.02, Sc22 2.11", "F90": "Sc25 2.04, Sc29 2.09"}, "gap_eV": {"r²SCAN+rVV10": 5.6, "HSE06-D3(BJ)": 7.32}, "dipole_e_Å": 0.18, "positions_Å": "Sc13 8.92 1.25 11.89; Sc23 7.74 -3.77 15.88; Sc24 6.18 -6.68 15.83; Sc25 3.96 2.60 15.89; Sc28 1.01 4.07 15.81; F90 2.55 1.25 15.30; F95 9.05 -5.18 15.27"}, {"state": "ScF₃(THF)", "formula": "ScC₄H₈OF₃", "bonded_neighbours_Å": {"Sc1": "F3 1.86, F4 1.87, F2 1.87, O5 2.14"}, "bader_charges_e": {"Sc1": 2.14, "F2": -0.74, "F3": -0.74, "F4": -0.74, "O5": -1.12}, "homo_lumo_gap_eV": {"r²SCAN+rVV10": 6.99, "HSE06-D3(BJ)": 7.97}, "positions_Å": "Sc1 9.10 7.73 10.50; F2 10.73 7.53 9.62; F3 8.14 6.18 10.86; F4 8.99 9.08 11.79; O5 8.11 8.82 8.94; C6 8.66 8.95 7.60; C7 8.52 10.43 7.29; C8 7.17 10.75 7.95; C9 7.23 9.95 9.24; H10 9.69 8.58 7.63; H11 8.06 8.33 6.93; H12 9.32 10.99 7.76; H13 8.53 10.62 6.22; H14 7.04 11.81 8.14; H15 6.35 10.41 7.32; H16 7.68 10.50 10.06; H17 6.27 9.55 9.55"}, {"state": "ScF₃", "formula": "ScF₃", "bonded_neighbours_Å": {"Sc1": "F3 1.84, F4 1.84, F2 1.84"}, "bader_charges_e": {"Sc1": 2.16, "F4": -0.72}}, {"state": "the surface without its Sc atom and 3 F, with its other metal atoms free to change sites", "formula": "Sc₂₉F₈₇", "other_starts_relaxed_by_dft_lie_higher_by_eV": [0.77, 0.79, 0.99, 1.0, 1.0, 1.1, 1.26], "bonded_neighbours_Å": {"Sc29": "F69 1.92, F96 1.96, F97 2.02, F91 2.02, F95 2.12", "F95": "Sc22 2.11, Sc29 2.12", "F69": "Sc29 1.92, Sc13 2.10", "F97": "Sc29 2.02, Sc23 2.17", "F96": "Sc29 1.96, Sc25 2.12", "F91": "Sc29 2.02, Sc26 2.12", "Sc26": "F81 1.95, F103 2.03, F104 2.04, F98 2.08, F109 2.09, F91 2.12", "Sc21": "F63 1.96, F105 2.04, F93 2.07, F107 2.10, F108 2.10, F92 2.10"}, "gap_eV": {"r²SCAN+rVV10": 5.53, "HSE06-D3(BJ)": 7.13}, "dipole_e_Å": 1.14}]}, "notes_on_the_results": {"doubts": ["In the surface without its Sc atom and 3 F, 3 atoms that lay over 6 Å from the site have moved by over 0.9 Å, so its energy includes a wider rearrangement, and may depend on the cell.", "Against the bulk crystal the vacancy costs 1.28 eV in r²SCAN+rVV10 but 1.83 in HSE06-D3(BJ), so its form may be peculiar to the former."]}, "run_times": ["r²SCAN+rVV10 relaxation in our DFT code, with the learned potential PET-MAD choosing the steps, 18 runs (116 to 133 atoms): 44 to 203 s each on 16 vCPUs (AMD EPYC, AMD EPYC 9755, Intel Xeon).", "r²SCAN+rVV10 single point in our DFT code, with a search for lower electronic states, 18 runs (116 to 133 atoms): 87 to 328 s each on 16 vCPUs (AMD EPYC, AMD EPYC 9755, Intel Xeon).", "search for low forms with the learned potential PET-MAD and D3(BJ), 3 runs (116 to 133 atoms): 1,313 to 2,608 s each on 16 vCPUs (AMD EPYC, Intel Xeon).", "search for low forms with the learned potential PET-MAD and D3(BJ), 3 runs (116 to 120 atoms): 1,536 to 3,007 s each on 32 vCPUs (AMD EPYC).", "rev-vdW-DF2 single point in our DFT code, with a search for lower electronic states, 4 runs (116 to 133 atoms): 55 to 125 s each on 16 vCPUs (AMD EPYC, AMD EPYC 9755).", "RPBE single point in our DFT code, with a search for lower electronic states, 4 runs (116 to 133 atoms): 38 to 95 s each on 16 vCPUs (AMD EPYC, AMD EPYC 9755).", "HSE06-D3(BJ) single point in our DFT code, with a search for lower electronic states, 3 runs (116 to 120 atoms): 18 to 24 s each on one H100.", "ωB97M-V single point in our DFT code, with a search for lower electronic states (120 atoms): 54 s on one H200.", "HSE06-D3(BJ) single point in our DFT code, with a search for lower electronic states (133 atoms): 457 s on 16 vCPUs (AMD EPYC).", "a run of our DFT code that needed more memory (133 atoms): 996 s on 16 vCPUs (AMD EPYC).", "ωB97M-V single point in our DFT code, with a search for lower electronic states (133 atoms): 1,186 s on 32 vCPUs (AMD EPYC).", "search for a molecule's low forms with the learned potential OrbMol-v2, 3 runs (4 to 17 atoms): 13 to 82 s each on 8 vCPUs (AMD EPYC).", "r²SCAN+rVV10 relaxation of a molecule in our DFT code, with the learned potential OrbMol-v2 choosing the steps, 3 runs (4 to 17 atoms): 16 to 41 s each on 16 vCPUs (AMD EPYC, Intel Xeon).", "r²SCAN+rVV10 single point of a molecule in our DFT code, with a search for lower electronic states, 2 runs (4 to 13 atoms): 37 to 41 s each on 8 vCPUs (AMD EPYC).", "rev-vdW-DF2 single point of a molecule in our DFT code, with a search for lower electronic states, 2 runs (4 to 13 atoms): 20 to 26 s each on 8 vCPUs (AMD EPYC).", "RPBE single point of a molecule in our DFT code, with a search for lower electronic states, 2 runs (4 to 13 atoms): 9 to 13 s each on 8 vCPUs (AMD EPYC).", "HSE06-D3(BJ) single point of a molecule in our DFT code, with a search for lower electronic states, 2 runs (4 to 13 atoms): 24 to 38 s each on 8 vCPUs (AMD EPYC).", "a run of our DFT code that needed more memory (13 atoms): 41 s on 8 vCPUs (AMD EPYC).", "ωB97M-V single point of a molecule in our DFT code, with a search for lower electronic states (13 atoms): 18 s on one H200.", "ωB97M-V single point in our DFT code, with a search for lower electronic states, 2 runs (116 atoms): 52 to 58 s each on one H100.", "r²SCAN+rVV10 single point of a molecule in our DFT code, with a search for lower electronic states (17 atoms): 78 s on 16 vCPUs (AMD EPYC 9755).", "rev-vdW-DF2 single point of a molecule in our DFT code, with a search for lower electronic states (17 atoms): 55 s on 16 vCPUs (Intel Xeon Platinum 8488C).", "RPBE single point of a molecule in our DFT code, with a search for lower electronic states (17 atoms): 42 s on 16 vCPUs (Intel Xeon).", "HSE06-D3(BJ) single point of a molecule in our DFT code, with a search for lower electronic states (17 atoms): 11 s on one H100.", "ωB97M-V single point of a molecule in our DFT code, with a search for lower electronic states (17 atoms): 18 s on one H100.", "ωB97M-V single point of a molecule in our DFT code, with a search for lower electronic states (4 atoms): 60 s on 8 vCPUs (AMD EPYC).", "r²SCAN+rVV10 single point of the bulk crystal in our DFT code, with a search for lower electronic states (4 atoms): 5 s on 16 vCPUs (AMD EPYC).", "rev-vdW-DF2 single point of the bulk crystal in our DFT code, with a search for lower electronic states (4 atoms): 4 s on 16 vCPUs (AMD EPYC).", "RPBE single point of the bulk crystal in our DFT code, with a search for lower electronic states (4 atoms): 5 s on 16 vCPUs (AMD EPYC).", "HSE06-D3(BJ) single point of the bulk crystal in our DFT code, with a search for lower electronic states (4 atoms): 13 s on one H200.", "ωB97M-V single point of the bulk crystal in our DFT code, with a search for lower electronic states (4 atoms): 16 s on one H200."]}